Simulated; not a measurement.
{"formula": "BaYb2CuO5", "space_group": "Pnma", "property": "a calculation that gave no result", "of": "the thermal expansion, the Grüneisen parameter, and the volume and bulk modulus when warm", "method": {"name": "quasi-harmonic phonons, starting from the crystal as relaxed in r²SCAN+U (U = 3 eV on Cu)", "program": "The DFT code; the learned potential PET-OMat", "settings": {"functional": "PBEsol", "axes": false}, "in_general": "Phonons at a few wavevectors are calculated with the crystal pulled and pushed, after relaxing it in the chosen functional. Grüneisen's relation gives the expansion, at the volume of 0 K. Further anharmonicity and magnetic disorder are left out. For 50 simple crystals at 300 K, PBEsol and r²SCAN were typically 5–10% off measurement, and one time in ten a quarter off (Adachi, 2009; Corruccini and Gniewek, 1961; others). The DFT code gives the forces and stresses. Our own scripts take the compliance and the phonons by finite differences, and sum over the modes. Learned potentials, on structures that they relaxed, usually guide the choice of wavevectors and swelling."}, "notes": ["Its times may leave out other runs that it had begun."], "structure": {"cell": {"a": 12.041, "b": 5.602, "c": 7.069}, "sites": [["Ba", "4c", 0.0961, 0.25, 0.0703], ["Yb", "4c", 0.2126, 0.25, 0.6165], ["Yb", "4c", 0.4263, 0.25, 0.8971], ["Cu", "4c", 0.34, 0.25, 0.2852], ["O", "4c", 0.3992, 0.25, 0.5844], ["O", "8d", 0.0679, 0.5049, 0.6626], ["O", "8d", 0.228, 0.0026, 0.359]], "relaxed_in": "r²SCAN+U (U = 3 eV on Cu)", "starting_structure": "a measured one from the Crystallography Open Database"}, "notes_on_the_results": {"notes": ["It was stopped before it finished."]}, "run_times": {"this_calculation": ["PBEsol single point, with its SCF unconverged, 131 runs (72 atoms, spin-polarised): from 9.3 min (12 k-points) to 75 min (48 k-points) on 16 vCPUs, summing to 59 h.", "PBEsol single point, 100 runs (72 atoms, spin-polarised): from 9.4 min to 72 min (both of those: 48 k-points) on 32 vCPUs (AMD EPYC), summing to 64 h.", "PBEsol single point, 9 runs (72 atoms, spin-polarised): from 17 min (48 k-points) to 51 min (108 k-points) on 16 vCPUs, summing to 4.6 h.", "PBEsol relaxation, with its SCF unconverged (72 atoms, 48 k-points, spin-polarised): 37 min on 16 vCPUs (Intel Xeon).", "PBEsol relaxation (72 atoms, 48 k-points, spin-polarised, 8 steps): 2.8 h on 32 vCPUs (AMD EPYC).", "PBEsol single point, out of memory (72 atoms, 108 k-points, spin-polarised): 1 s on 32 vCPUs (AMD EPYC).", "The learned potential PET-OMat, relaxation, and quasi-harmonic phonons in supercells (72-atom unit cell): 8.1 min on 16 vCPUs (AMD EPYC).", "Together these used 3167 vCPU-hours."]}}